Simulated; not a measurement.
{"property": "hyperfine couplings of a paramagnetic defect, as ESR and ENDOR would see them", "host": "β-Si₃N₄", "formula": "Si3N4", "defect": "C on a site of Si next to an interstitial H", "symbol": "C_Si–H_i", "charge": 0, "spin_S": "1/2", "method": "Every coupling is calculated by DFT, and not measured, in the plane-wave PAW program VASP 6.6.1 (a patched build), with the tensors as in Szász, Hornos, Marsman and Gali (Phys. Rev. B 88, 075202). Each is under its method's name: the screened hybrid HSE06; DD-PBE0, an unscreened hybrid with a share of 1/ε∞ = 0.248 of exact exchange (with ε∞ from r²SCAN in our DFT code); the meta-GGA r²SCAN; or the GGA PBEsol. With less exact exchange a trapped carrier tends to spread further. The cell has 168 sites, on r²SCAN's lattice from our DFT code, with the Γ point alone, a cutoff of 400 eV and the PAW files C, H, N and Si_GW. The starting structure and the spin came from an earlier search over sites, shapes and spins, in r²SCAN and HSE06 in our DFT code. HSE06 relaxed it at that spin, aiming at forces under 0.05 eV/Å. Each method was then made self-consistent at that one structure and spin, from HSE06's orbitals. The contact term includes VASP's perturbative term for the core's polarisation at C and N, which VASP finds with a GGA's potential in every method. It leaves out the frozen core's polarisation at Si. The calculation is scalar-relativistic, with no spin–orbit coupling, and so has no g shift and no orbital term. It has no vibrations either. Nuclear spins, moments and abundances are from EasySpin's table, after Stone (IAEA INDC(NDS)-0658 and 0650).", "lab_check": "For nuclei other than transition-metal guests' own, the method passed its check against 73 measured couplings of 45 centres: HSE06's median error in a coupling's size was 7%, with 65 within 30%. DD-PBE0's was 7%, r²SCAN's 10% and PBEsol's 19%. HSE06's median error in 16 measured quadrupole couplings' sizes was 8%, and 58 of 71 centres had the point group of their source's model. Signs weren't checked, and many of the measured values were read from abstracts or from others' tables. Another 8 measured centres have no finished calculation.", "known_error": "In tests in HSE06 on a few centres, the largest coupling of the atom with the most spin changed by up to 7% in a cell twice as large (5 centres, in SiC, AlN, Si₃N₄ and HfO₂), by up to 3% with a higher cutoff and finer grids (9 centres), and by under 1% when relaxed further (10). In the first two of those tests, weaker couplings changed by up to 11% and 6%. All of those were at the Γ point. For five more centres in smaller cells of InGaZnO₄, In₂O₃ and ZnO, three of them at a mean-value point, the higher cutoff and finer grids changed none by over 4%. In narrower gaps the spin reaches further, and the errors are larger: for Se⁺ in Si, in PBEsol, 512 sites on a mesh changed the nearest Si's coupling by about 20%, and a weaker one by over a factor of two. Each PAW file was tested on a few small radicals or free ions, against all-electron X2C in PySCF in the same functional, with the coupling's operator by our own code. Each isotope below has VASP's error in a for the worst test with s-like spin, and for the worst with pure p or d spin, whose a comes from polarisation alone, where there was such a test. Those errors are percentages of the all-electron HSE06 value, and a positive one lies on the side away from zero. With p or d spin, much of r²SCAN's and PBEsol's difference from HSE06 in a is this error in the core's treatment, so b and the atoms' spins compare the functionals more fairly. The field gradients weren't tested in that way. Quadrupole couplings of B, Zn, Ga, Ge and In may be somewhat off. Searching 61 defects again, with three times the random moves, found a lower state at 7 of their 183 stable charges (4%).", "definitions": "Couplings are for H = S·A·I, with the state's whole spin S, and include the sign of the isotope's magnetic moment. The isotropic part a is the contact term. The axial part b is half of the dipolar principal value of largest size, so an axial tensor has a + 2b along its axis and a − b across it. At g = 2, 28.0 MHz splits a line by 1 mT. Vzz is the electric field gradient's principal value of largest size, and η is |Vxx − Vyy|/|Vzz|. In the methods other than HSE06, b and Vzz are from the principal values whose axes lie nearest to HSE06's. An atom's spin is the net spin, in electrons, of all the space that is nearer to it than to any other atom, so a vacancy's is shared among its neighbours. The parts by angular momentum are those within its PAW sphere, which misses much of a diffuse orbital and can take in some of a neighbour's. Places are in Å from the defect's middle. They and the axes are in the Cartesian frame of the primitive cell below. A small v is a vacancy.", "notes": ["In the search this charge was never the lowest, at any Fermi level in the gap, so it would be seen only out of equilibrium, as after light or irradiation."], "structure_in_HSE06": {"in_words": "One C lies 0.92 Å from a 4-fold site of Si, with 3 N at 1.44 to 1.47 Å and 1 H at 1.88 Å. One H lies between the sites, with 1 N at 1.00 Å. Those two atoms are 1.88 Å apart.", "atoms_as_element_x_y_z_spin": ["C -0.01 -0.94 0.00 0.62", "H 0.01 0.94 0.00 0.02", "N 0.18 1.93 0.00 0.00", "N 1.42 -0.79 -0.01 0.08", "N -0.71 -0.70 -1.27 0.06", "N -0.71 -0.70 1.27 0.06", "Si -1.26 2.82 0.00 0.00", "Si 1.78 2.44 -0.01 0.00"]}, "spin_on_all_atoms_by_element": {"HSE06": {"C": 0.61, "H": 0.02, "N": 0.27, "Si": 0.1}, "DD-PBE0": {"C": 0.62, "H": 0.02, "N": 0.27, "Si": 0.1}, "r²SCAN": {"C": 0.62, "H": 0.01, "N": 0.26, "Si": 0.1}, "PBEsol": {"C": 0.54, "H": 0.02, "N": 0.31, "Si": 0.13}}, "isotopes": {"¹³C": {"I": "1/2", "γ/2π_MHz/T": 10.708, "natural_abundance_percent": 1.07, "tests_on_radicals": {"with s-like spin": {"all_electron_a_in_HSE06_MHz": 288, "VASP's_error_percent": {"HSE06": 1, "r²SCAN": 9, "PBEsol": 5}}, "with pure p spin": {"all_electron_a_in_HSE06_MHz": 83.2, "VASP's_error_percent": {"HSE06": 5, "r²SCAN": 40, "PBEsol": 19}}, "VASP's_error_in_b_in_HSE06_percent": 3}}, "¹H": {"I": "1/2", "γ/2π_MHz/T": 42.577, "natural_abundance_percent": 99.9885, "tests_on_radicals": {"with s-like spin": {"all_electron_a_in_HSE06_MHz": 1440, "VASP's_error_percent": {"HSE06": 0, "r²SCAN": 1, "PBEsol": 0}}}}, "²⁹Si": {"I": "1/2", "γ/2π_MHz/T": -8.465, "natural_abundance_percent": 4.6832, "tests_on_radicals": {"with s-like spin": {"all_electron_a_in_HSE06_MHz": -416, "VASP's_error_percent": {"HSE06": 1, "r²SCAN": -5, "PBEsol": 2}}, "with pure p spin": {"all_electron_a_in_HSE06_MHz": -145, "VASP's_error_percent": {"HSE06": 3, "r²SCAN": -15, "PBEsol": 8}}, "VASP's_error_in_b_in_HSE06_percent": -1}}, "¹⁴N": {"I": "1", "γ/2π_MHz/T": 3.078, "Q_barn": 0.02044, "natural_abundance_percent": 99.632, "tests_on_radicals": {"with s-like spin": {"all_electron_a_in_HSE06_MHz": 127, "VASP's_error_percent": {"HSE06": 2, "r²SCAN": 13, "PBEsol": 5}}, "with pure p spin": {"all_electron_a_in_HSE06_MHz": 26.2, "VASP's_error_percent": {"HSE06": 6, "r²SCAN": 67, "PBEsol": 22}}, "VASP's_error_in_b_in_HSE06_percent": 3}}}, "about_the_shells": "No symmetry was imposed on the runs. The approximate point group has those of the crystal's operations that keep the nearby atoms within 0.07 Å (0.2 Å in a flexible network, if its bonds match), and the main spins and their couplings within 15%, in HSE06 or on a mesh if one was run. Spins and tensors are averaged over it, since the supercell and its k-point often have less symmetry than the defect. Where they split like nuclei by more than that, the group found is too low. A shell is the nuclei of one element that lie about as far from the defect's middle and whose principal values match within about 5% of the largest, by symmetry or by chance. Its values are their mean, and its place, neighbours and axis are those of one of them. Only the defect's own atoms, those with the most spin and the most strongly coupled are given, and none that lies nearly as close to the defect's image in the next cell. The values are for one frozen structure, whose spin can be gathered on fewer atoms than ESR finds. A real centre that hops or tunnels between like distortions shows their average, and one on another of the host's sites may differ.", "approximate_point_group": "Cs", "shells": [{"nucleus": "¹³C", "count": 1, "role": "the defect's own and the one with the most spin in HSE06", "place_Å": "-0.01 -0.94 0.00", "neighbours": "3 N at 1.44 to 1.47 Å", "spin_on_each_atom": {"HSE06": 0.615, "DD-PBE0": 0.616, "r²SCAN": 0.619, "PBEsol": 0.543}, "spin_in_its_sphere_in_HSE06": {"s": 0.045, "p": 0.364}, "isotropic_a_MHz": {"HSE06": 245, "DD-PBE0": 244, "r²SCAN": 296, "PBEsol": 196}, "core's_part_of_a_in_HSE06_MHz": -81.6, "axial_b_MHz": {"HSE06": 70.8, "DD-PBE0": 71.0, "r²SCAN": 73.8, "PBEsol": 61.9}, "principal_values_in_HSE06_MHz": [386, 175, 173], "axis_of_b_in_HSE06": "0.12 0.99 0.00"}, {"nucleus": "¹H", "count": 1, "role": "the defect's own", "place_Å": "0.01 0.94 0.00", "from_the_nearest_atom_with_the_most_spin_Å": 1.88, "neighbours": "1 N at 1.00 Å", "spin_on_each_atom": {"HSE06": 0.016, "DD-PBE0": 0.016, "r²SCAN": 0.015, "PBEsol": 0.017}, "spin_in_its_sphere_in_HSE06": {"p": 0.001}, "isotropic_a_MHz": {"HSE06": 0.52, "DD-PBE0": 0.53, "r²SCAN": 0.62, "PBEsol": 2.53}, "axial_b_MHz": {"HSE06": 8.3, "DD-PBE0": 8.32, "r²SCAN": 8.34, "PBEsol": 7.3}, "principal_values_in_HSE06_MHz": [17.1, -7.91, -7.65], "axis_of_b_in_HSE06": "0.00 1.00 0.00"}, {"nucleus": "²⁹Si", "count": 2, "place_Å": "-0.02 -0.04 2.78", "from_the_nearest_atom_with_the_most_spin_Å": 2.93, "neighbours": "4 N at 1.72 to 1.80 Å", "spin_on_each_atom": {"HSE06": 0.022, "DD-PBE0": 0.022, "r²SCAN": 0.024, "PBEsol": 0.026}, "spin_in_its_sphere_in_HSE06": {"s": 0.004, "p": 0.007, "d": 0.003}, "isotropic_a_MHz": {"HSE06": -36.5, "DD-PBE0": -36.2, "r²SCAN": -41.9, "PBEsol": -46.5}, "axial_b_MHz": {"HSE06": -2.82, "DD-PBE0": -2.81, "r²SCAN": -3.08, "PBEsol": -3.09}, "principal_values_in_HSE06_MHz": [-42.1, -34.2, -33.2], "axis_of_b_in_HSE06": "0.67 -0.16 0.73"}, {"nucleus": "²⁹Si", "count": 2, "place_Å": "-2.24 -1.58 1.41", "from_the_nearest_atom_with_the_most_spin_Å": 2.72, "neighbours": "4 N at 1.72 to 1.77 Å", "spin_on_each_atom": {"HSE06": 0.009, "DD-PBE0": 0.009, "r²SCAN": 0.009, "PBEsol": 0.011}, "spin_in_its_sphere_in_HSE06": {"s": 0.003, "p": 0.003, "d": 0.002}, "isotropic_a_MHz": {"HSE06": -27.2, "DD-PBE0": -27.2, "r²SCAN": -28.3, "PBEsol": -31.6}, "axial_b_MHz": {"HSE06": -1.85, "DD-PBE0": -1.86, "r²SCAN": -1.9, "PBEsol": -1.84}, "principal_values_in_HSE06_MHz": [-30.9, -25.6, -25.1], "axis_of_b_in_HSE06": "0.98 -0.09 -0.20"}, {"nucleus": "¹⁴N", "count": 2, "place_Å": "-0.71 -0.70 1.27", "from_the_nearest_atom_with_the_most_spin_Å": 1.47, "neighbours": "1 C at 1.47 Å and 2 Si at 1.77 to 1.80 Å", "spin_on_each_atom": {"HSE06": 0.061, "DD-PBE0": 0.061, "r²SCAN": 0.058, "PBEsol": 0.069}, "spin_in_its_sphere_in_HSE06": {"s": 0.002, "p": 0.022}, "isotropic_a_MHz": {"HSE06": 7.06, "DD-PBE0": 6.92, "r²SCAN": 10.9, "PBEsol": 8.75}, "core's_part_of_a_in_HSE06_MHz": -1.95, "axial_b_MHz": {"HSE06": 3.18, "DD-PBE0": 3.19, "r²SCAN": 3.11, "PBEsol": 3.06}, "principal_values_in_HSE06_MHz": [13.4, 3.98, 3.76], "axis_of_b_in_HSE06": "-0.32 0.95 0.03", "quadrupole_coupling_eQVzz/h_MHz": {"HSE06": -3.6, "DD-PBE0": -3.61, "r²SCAN": -3.57, "PBEsol": -3.3}, "η_in_HSE06": 0.97}, {"nucleus": "¹⁴N", "count": 1, "place_Å": "1.42 -0.79 -0.01", "from_the_nearest_atom_with_the_most_spin_Å": 1.44, "neighbours": "1 C at 1.44 Å and 2 Si at 1.77 Å", "spin_on_each_atom": {"HSE06": 0.081, "DD-PBE0": 0.081, "r²SCAN": 0.076, "PBEsol": 0.087}, "spin_in_its_sphere_in_HSE06": {"p": 0.036}, "isotropic_a_MHz": {"HSE06": -2.09, "DD-PBE0": -2.15, "r²SCAN": 0.35, "PBEsol": -2.5}, "core's_part_of_a_in_HSE06_MHz": -3.38, "axial_b_MHz": {"HSE06": 4.45, "DD-PBE0": 4.45, "r²SCAN": 4.44, "PBEsol": 4.24}, "principal_values_in_HSE06_MHz": [6.8, -6.64, -6.43], "axis_of_b_in_HSE06": "0.22 0.98 0.00", "quadrupole_coupling_eQVzz/h_MHz": {"HSE06": 2.99, "DD-PBE0": 2.99, "r²SCAN": 3.05, "PBEsol": 2.76}, "η_in_HSE06": 1.0}, {"nucleus": "²⁹Si", "count": 2, "place_Å": "2.36 -1.19 1.44", "from_the_nearest_atom_with_the_most_spin_Å": 2.79, "neighbours": "4 N at 1.72 to 1.77 Å", "spin_on_each_atom": {"HSE06": 0.012, "DD-PBE0": 0.012, "r²SCAN": 0.012, "PBEsol": 0.014}, "spin_in_its_sphere_in_HSE06": {"p": 0.002, "d": 0.004}, "isotropic_a_MHz": {"HSE06": -2.39, "DD-PBE0": -2.4, "r²SCAN": -2.8, "PBEsol": -3.32}, "axial_b_MHz": {"HSE06": -1.11, "DD-PBE0": -1.11, "r²SCAN": -1.14, "PBEsol": -1.25}, "principal_values_in_HSE06_MHz": [-4.61, -1.62, -0.94], "axis_of_b_in_HSE06": "0.37 0.56 0.74"}, {"nucleus": "²⁹Si", "count": 2, "place_Å": "2.59 -3.85 2.90", "from_the_nearest_atom_with_the_most_spin_Å": 4.87, "neighbours": "4 N at 1.73 Å", "spin_on_each_atom": {"HSE06": 0.001, "DD-PBE0": 0.001, "r²SCAN": 0.001, "PBEsol": 0.001}, "isotropic_a_MHz": {"HSE06": -3.13, "DD-PBE0": -3.1, "r²SCAN": -3.5, "PBEsol": -4.4}, "axial_b_MHz": {"HSE06": -0.27, "DD-PBE0": -0.27, "r²SCAN": -0.27, "PBEsol": -0.31}, "principal_values_in_HSE06_MHz": [-3.66, -2.91, -2.81], "axis_of_b_in_HSE06": "0.21 -0.46 0.86"}], "agreement_between_methods": {"about": "Each is against HSE06. The overlap is 1 − Σ|s − s′|/Σ(|s| + |s′|) over all atoms, and is 1 where their spins are the same. The counts and the mean are over the shells above that have a principal value of 5 MHz or more in HSE06, and the mean is of the changes' sizes, in the principal value whose axis lies nearest to that of HSE06's largest. DD-PBE0 has nearly HSE06's share of exact exchange in this host, so their agreement is little test.", "DD-PBE0": {"overlap_of_the_atoms'_spins": 1.0, "shells_with_the_same_sign_of_a": "6 of 6", "same_strongest_shell": true, "mean_change_in_the_largest_principal_value_percent": 1}, "r²SCAN": {"overlap_of_the_atoms'_spins": 0.99, "shells_with_the_same_sign_of_a": "5 of 6", "same_strongest_shell": true, "mean_change_in_the_largest_principal_value_percent": 16}, "PBEsol": {"overlap_of_the_atoms'_spins": 0.93, "shells_with_the_same_sign_of_a": "6 of 6", "same_strongest_shell": true, "mean_change_in_the_largest_principal_value_percent": 13}}, "host_crystal": {"space_group": "P6_3/m", "primitive_cell_Å": ["0.0000 0.0000 -2.9061", "3.8027 -6.5865 0.0000", "-7.6055 0.0000 0.0000"], "supercell_matrix": [[0, 2, 1], [0, 1, -1], [-4, -1, 0]], "nearest_image_Å": 13.2}, "run_times": ["a rough start in PBEsol or PBEsol+U, an HSE06 relaxation, and the couplings in HSE06 and then in the three other methods, in VASP (169 atoms): 3,666 s on 16 vCPUs (AMD EPYC)."]}